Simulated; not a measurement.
{"material": "rutile TiO₂ with 1 Hf for Ti in 8 formula units, as a (101) film clamped to the lattice of MoO₂", "wanted": "its permittivity, soft modes and gap, as a capacitor's dielectric", "series": ["rutile TiO₂ with 1 M for Ti in 8 formula units, as a (101) film clamped to the lattice of MoO₂: M changes", "rutile TiO₂ with 1 Hf for Ti in 8 formula units, as a (hkl) film clamped to the lattice of MoO₂: the film's plane changes", "rutile TiO₂ with 1 Hf for Ti in 8 formula units, as a (101) film clamped to the lattice of an electrode: the electrode changes"], "method": "Plane-wave PAW DFT in VASP 6.6.1 (a patched build, r10), at 0 K and without spin, in a neutral periodic cell, Ti₇HfO₁₆. It has a cutoff of 600 eV, mostly the GW potentials, a correction for Pulay stress, and 16 k-points, moved a quarter of a step off Γ. The learned potential PET-MAD searched for distortions from 33 shaken starts, and PBEsol relaxed its lowest 3 minima and went on from the lowest. Each functional relaxed the atoms and the lattice itself, and went on downhill wherever a vibration at Γ was unstable, alone or with a strain, whose stiffness was taken from the learned potential. So only distortions with this cell's period were tried. The film is a bulk cell with no surfaces, which can stretch and shear out of its plane. Its strain is counted from the stress-free cell's lattice in the same functional, with the shear that its dopants' order gives it, and is positive in tension. The electrode gives only its lattice, which is relaxed in that functional without spin, in a cell that lets its Mo atoms pair. The misfit is between the two crystals' lattices, each averaged to its ideal phase's symmetry. Force constants are by central differences: along all 69 directions in PBEsol, and along the soft and polar ones (10 in r²SCAN+rVV10 and 12 in the LDA) in the others, with PBEsol's between the rest. Optical permittivities and Born charges are by perturbation theory, which VASP doesn't have for meta-GGAs. So each permittivity that is labelled r²SCAN+rVV10 has that functional's structure and forces, but PBEsol's optical part and Born charges on that structure. For fields of 1 MV/cm, the atoms are relaxed at fixed strain under the field's forces on their zero-field Born charges, with the symmetry that the field leaves. Gaps are on a finer mesh through Γ. A hybrid's is for the r²SCAN+rVV10 structure, as PBEsol's gap there plus the hybrid's change from it on a coarse mesh. The dielectric-dependent hybrid is PBE0 with its share of exact exchange set to 1 over PBEsol's mean optical permittivity there.", "definitions": "Permittivities are relative and at fixed strain, for one domain with classical ions at 0 K, and have no part from moving walls, hopping defects or carriers. a, b and c are the conventional axes of the ideal rutile structure, as this cell deforms them. Where it shears them, values along a, b and c are along the three perpendicular directions that lie nearest to them. A mean is a third of the trace. A numerical range is for every force constant being 0.1 eV/Å² stiffer or softer, and a permittivity is given as over a value where a direction that carries a dipole is too flat to resolve. The permittivity between two fields is the change in electric displacement over the change in field, each applied to the relaxed cell. An axis's soft mode is the lowest transverse vibration that gives at least a tenth of the ions' permittivity along it, or else the one that gives most. Where several give about a tenth, a slight change in the forces can change which that is. Even with no strain, a film's plane can split equal vibrations, and so their share. A negative frequency is an imaginary one. A polar distortion is one that allows a polarisation which the ions on their ideal sites wouldn't, and may be only a dopant's off-centring. Shifts are from the nearest ideal sites, less the anions' mean shift. Their polarisation has no part from the electrons, and includes that of the atoms that move around a dopant or vacancy, which isn't ferroelectricity. Space groups hold within 0.012 Å, and coordinations are Hoppe's effective ones. A cell's framework is the bonds of the cations on Ti's sites, up to 1.3 times each one's mean length. The cell counts as its phase while it keeps most of the ideal framework's bonds, gains few others, and keeps roughly its shape, so it may be tilted, distorted, or rebuilt around a dopant.", "known_errors": ["Against measurements, where the first method is judged by marks that were set beforehand. In these checks alone, a cell with any polar distortion counts as having a 1/ε of 0, since none of the measured crystals is ferroelectric.", "1/ε of rutile, anatase, SnO₂ and GeO₂ at room temperature, in r²SCAN+rVV10, PBEsol and the LDA: 7 values are off by a mean 27%, 31% and 21%, or with signs −23%, −31% and −19% (mark 20%). That misses.", "1/ε of rutile, titanates and BaZrO₃ under 50 K, in r²SCAN+rVV10, PBEsol and the LDA: 6 values are off by a mean 32%, 49% and 31%, or with signs −27%, −49% and −2.7% (mark 20%). That misses.", "1/ε between undoped oxides or their axes, in r²SCAN+rVV10, PBEsol and the LDA: 20 changes are off by 23%, 24% and 26% of their mean size (mark 50%); the sign is right in 20, 20 and 20 of 20 (mark 80%). That passes. Scored again afterwards, with each polar cell's own permittivity: 20 changes are off by 24%, 26% and 26% of their mean size; the sign is right in 20, 19 and 20 of 20.", "1/ε with doping or alloying, in rutile, perovskites and MgO, where Al in rutile has only a sign, in r²SCAN+rVV10, PBEsol and the LDA: 7 changes are off by 132%, 122% and 136% of their mean size (mark 50%); the sign is right in 8, 5 and 7 of 10 (mark 80%). That misses. Scored again afterwards, with each polar cell's own permittivity: 7 changes are off by 62%, 72% and 63% of their mean size; the sign is right in 8, 6 and 7 of 10.", "Anatase's soft mode under strain, with no measurement on strained rutile, in r²SCAN+rVV10, PBEsol and the LDA: 3 changes are off by 113%, 121% and 62% of their mean size (mark 50%); the sign is right in 3, 3 and 3 of 3 (mark 100%). That misses.", "SrTiO₃'s permittivity between ±1 MV/cm at room temperature, from a fit that is probably extrapolated, and which of two directions in rutile a field lowers more, in r²SCAN+rVV10, PBEsol and the LDA: 1 value is off by 39%, 54% and 17%, or with signs 39%, 54% and 17% (mark 30%); the sign is right in 1, 1 and 1 of 1 (mark 100%). That misses.", "Undoped oxides' soft modes at room temperature, in r²SCAN+rVV10, PBEsol and the LDA: 11 values are off by a mean 17%, 27% and 15%, or with signs −14%, −27% and −9% (mark 15%). That misses.", "Lattice constants from rutile to RuO₂, IrO₂ and SnO₂, in r²SCAN+rVV10, PBEsol and the LDA: 6 changes are off by 10%, 17% and 16% of their mean size (mark 20%); the sign is right in 6, 6 and 6 of 6 (mark 100%). That passes.", "Undoped oxides' lattice constants at room temperature, in r²SCAN+rVV10, PBEsol and the LDA: 12 values are off by a mean 0.2%, 0.3% and 1.2%, or with signs −0.2%, −0.3% and −1.2% (mark 0.5%). That passes.", "Undoped oxides' optical permittivity, which for the first method is PBEsol's on its structure, in r²SCAN+rVV10, PBEsol and the LDA: 7 values are off by a mean 15%, 16% and 15%, or with signs 15%, 16% and 15% (mark 10%). That misses.", "Undoped oxides' gaps, mostly optical ones, in HSE06, the dielectric-dependent hybrid, r²SCAN+rVV10, PBEsol and the LDA: 18 values are off by a mean 8%, 6%, 29%, 42% and 40%, or with signs −2.6%, 3.0%, −29%, −42% and −40% (mark 10%); 11 changes are off by 38%, 20%, 38%, 48% and 43% of their mean size (mark 50%); the sign is right in 10, 11, 10, 9 and 10 of 11 (mark 80%). That passes.", "Undoped rutile TiO₂ is much too soft here. Its permittivity in r²SCAN+rVV10 is about 270 along a and 440 along c, against a measured 90 and 167 at room temperature, and 115 and 251 at 4 K (Samara and Peercy). So it probably turns polar too readily with strain or dopants. In PBEsol even the stress-free crystal distorts, by its vibration at (½, ½, ¼), which the real one doesn't.", "A ferroelectric cell's permittivity is that of one frozen domain. So a dopant or strain that makes it more polar can lower it here, and yet raise it at room temperature, by bringing the Curie point nearer. No such permittivity has a check against measurements.", "A finer k-mesh moved a soft mode's force constant by up to 0.1 eV/Å² in rutile, anatase and SrTiO₃, which is about 3% of a permittivity of 100, and 30% of one of 1,000. Equivalent axes can differ by as much. Four cases were repeated whole on finer meshes, which moved their gaps by under 1%.", "In the first 63 repeats in Quantum ESPRESSO, with other potentials, PBEsol's 1/ε differed by a median 3%. Soft crystals differed more: KTaO₃'s permittivity was about 330 here and 2,500 there, and BaO's 109 and 75.", "A doped cell is one arrangement, and not an average over them. So the arrangement, and the cell's shape, can decide the sign of a change, and of a trend with the share.", "The learned potential slightly favours polar forms. Of the first 135 cells that were searched again from another seed, two ended lower, by 1 and 4 meV per formula unit. "], "doubts": ["Some of these results are doubtful; see the notes after them."], "static_permittivity_normal_to_the_film": {"r²SCAN+rVV10": 148, "PBEsol": 158, "LDA": 152}, "static_permittivity_along_a_b_c": {"r²SCAN+rVV10": [97.4, 130, 171], "PBEsol": [88.0, 115, 185], "LDA": [126, 177, 180]}, "mean_static_permittivity": {"r²SCAN+rVV10": 133, "PBEsol": 129, "LDA": 161}, "principal_static_permittivities": {"r²SCAN+rVV10": [73.7, 154, 171], "PBEsol": [61.8, 141, 185], "LDA": [95.6, 182, 205]}, "optical_permittivity_along_a_b_c": {"PBEsol on the r²SCAN+rVV10 structure": [6.12, 6.38, 7.9], "PBEsol": [6.05, 6.3, 7.83], "LDA": [6.26, 6.54, 8.05]}, "normal to the film": {"static_permittivity's_numerical_range": {"r²SCAN+rVV10": [140, 158], "PBEsol": [148, 169], "LDA": [143, 162]}, "permittivity_between_fields_of_±1_MV_per_cm": {"r²SCAN+rVV10": 154, "PBEsol": 164, "LDA": 154}, "polarisation_gained_in_each_field_uC_per_cm2": {"r²SCAN+rVV10": [14.75, 12.41], "PBEsol": [15.57, 13.31], "LDA": [14.11, 13.01]}, "energy_stored_in_each_field_J_per_cm3": {"r²SCAN+rVV10": [6.19, 6.04], "PBEsol": [6.69, 6.5], "LDA": [6.31, 6.41]}}, "soft_mode_along_a_b_c_per_cm": {"r²SCAN+rVV10": [52, 52, 89], "PBEsol": [54, 54, 88], "LDA": [45, 45, 96]}, "its_share_of_the_ions'_permittivity": {"r²SCAN+rVV10": [0.17, 0.24, 0.38], "PBEsol": [0.13, 0.19, 0.35], "LDA": [0.3, 0.14, 0.25]}, "the_cell's_lowest_and_highest_optical_vibration_per_cm": {"PBEsol": [54, 772]}, "gap_eV": {"r²SCAN+rVV10": 2.49, "PBEsol": 2.16, "LDA": 2.07, "HSE06": 3.67, "dielectric-dependent hybrid": 3.46}, "dielectric-dependent_hybrid's_share_of_exact_exchange": 0.147, "space_group": {"r²SCAN+rVV10": "P1, with a polar distortion", "PBEsol": "P1, with a polar distortion", "LDA": "P1, with a polar distortion"}, "a_b_c_A": {"r²SCAN+rVV10": [4.635, 4.848, 2.963], "PBEsol": [4.644, 4.846, 2.954], "LDA": [4.595, 4.814, 2.931]}, "angles_deg": {"r²SCAN+rVV10": [90.1, 92.0, 90.6], "PBEsol": [90.1, 91.8, 90.8], "LDA": [90.1, 92.3, 90.5]}, "volume_per_formula_unit_A3": {"r²SCAN+rVV10": 33.26, "PBEsol": 33.21, "LDA": 32.4}, "mean_polar_shift_of_Ti_along_a_b_c_A": {"r²SCAN+rVV10": [-0.025, 0.029, 0.007], "PBEsol": [-0.027, 0.031, 0.006], "LDA": [-0.017, 0.022, 0.005]}, "polarisation_of_the_ions'_shifts_by_formal_charges_uC_per_cm2": {"r²SCAN+rVV10": 6.2, "PBEsol": 6.5, "LDA": 4.6}, "as_a_film": {"normal_along_a_b_c": [0.54, 0.0, 0.84], "electrode's_a_c_A": {"r²SCAN+rVV10": [4.848, 2.781], "PBEsol": [4.846, 2.773], "LDA": [4.814, 2.758]}, "strain_of_a_c_that_sets_the_plane_percent": {"r²SCAN+rVV10": [4.92, -6.9], "PBEsol": [4.63, -6.83], "LDA": [4.96, -6.68]}, "mean_stress_in_the_plane_GPa": {"r²SCAN+rVV10": 8.8, "PBEsol": 7.3, "LDA": 9.5}, "energy_over_the_stress-free_cell_meV_per_formula_unit": {"r²SCAN+rVV10": 67.9, "PBEsol": 52.9, "LDA": 70.7}}, "what_explains_them_in_r²SCAN+rVV10": {"by_element": {"Ti": {"mean_bond_A": 1.953, "shortest_bond_A": 1.856, "coordination": 5.4, "largest_shift_A": 0.23, "mean_PBEsol_born_charge_along_a_b_c_e": [5.3, 5.57, 7.27]}, "Hf": {"mean_bond_A": 2.079, "shortest_bond_A": 2.052, "coordination": 6.0, "largest_shift_A": 0.02, "mean_PBEsol_born_charge_along_a_b_c_e": [5.35, 5.99, 7.12]}, "O": {"largest_shift_A": 0.14, "mean_PBEsol_born_charge_along_a_b_c_e": [-2.65, -2.81, -3.63]}}, "framework's_bonds": {"ideal": 48, "lost": 0, "new": 0}, "valence_edge": {"over_the_mean_potential_at_the_oxygen_cores_eV": 122.56, "elements'_shares": {"O": 0.96}}, "conduction_edge": {"over_the_mean_potential_at_the_oxygen_cores_eV": 125.05, "elements'_shares": {"Ti": 0.95}}}, "changes": {"from": "rutile TiO₂ with 1 Hf for Ti in 8 formula units, stress-free", "1000 over the mean static permittivity": {"r²SCAN+rVV10": 2.5, "PBEsol": 3.6, "LDA": 0.9, "methods_agree_on_the_sign": "yes"}, "the gap, in eV": {"r²SCAN+rVV10": 0.15, "PBEsol": 0.17, "LDA": 0.13, "HSE06": 0.13, "dielectric-dependent hybrid": 0.23, "methods_agree_on_the_sign": "yes"}}, "r²SCAN+rVV10_structure": {"cell_A": [[4.609, 4.818, 0.174], [4.654, -4.878, 0.174], [-4.198, 0.045, -6.084]], "fractional_positions": {"Ti": "0.3653 0.9064 0.7574; 0.8858 0.3431 0.7423; 0.2650 0.2669 0.4999; 0.6236 0.1025 0.2497; 0.9831 0.9915 0.9990; 0.7396 0.7294 0.5008; 0.5111 0.5034 0.9956", "Hf": "0.1268 0.6297 0.2502", "O": "0.3695 0.1832 0.7519; 0.3816 0.5606 0.7436; 0.0614 0.7577 0.5214; 0.4564 0.7667 0.5148; 0.1328 0.3162 0.2492; 0.1171 0.9390 0.2504; 0.1883 0.4956 0.9784; 0.8832 0.0719 0.7521; 0.8683 0.6912 0.7574; 0.5549 0.2408 0.4978; 0.9381 0.2512 0.4919; 0.6194 0.4411 0.2545; 0.3121 0.9977 0.0076; 0.6948 0.0099 0.0016; 0.6284 0.8170 0.2453; 0.7937 0.4874 0.9872"}}, "notes_on_the_results": {"doubts": ["The dopants have one of several orientations to the film, the same at every strain. In the stress-free cell, PBEsol's permittivity is 251 normal to this plane, and 251 to 320 over the planes that are equivalent without dopants or distortions.", "In r²SCAN+rVV10, PBEsol and the LDA the cell is polar, so its permittivity may be a frozen ferroelectric's, and far from that at room temperature."]}, "run_times": ["a search with the learned potential PET-MAD, 3 runs (12 to 24 atoms): 35 to 98 s each on 16 vCPUs (AMD EPYC).", "PBEsol relaxation in VASP, 7 runs (12 to 24 atoms): 153 to 598 s each on 16 vCPUs (AMD EPYC, Intel Xeon).", "PBEsol forces on displaced atoms in VASP, 16 runs (24 atoms): 518 to 1,493 s each on 16 vCPUs (AMD EPYC, Intel Xeon).", "r²SCAN+rVV10 relaxation in VASP, 3 runs (12 to 24 atoms): 631 to 1,143 s each on 16 vCPUs (AMD EPYC).", "PBEsol permittivity and Born charges by perturbation theory in VASP, 3 runs (24 atoms): 1,141 to 1,276 s each on 16 vCPUs (AMD EPYC).", "r²SCAN+rVV10 forces on displaced atoms in VASP, 10 runs (24 atoms): 422 to 1,199 s each on 16 vCPUs (AMD EPYC, Intel Xeon).", "r²SCAN+rVV10 relaxation under constant forces in VASP, 6 runs (24 atoms): 640 to 1,570 s each on 16 vCPUs (AMD EPYC, Intel Xeon).", "r²SCAN+rVV10 levels on a fine mesh in VASP (24 atoms): 558 s on 16 vCPUs (AMD EPYC).", "PBEsol relaxation under constant forces in VASP, 2 runs (24 atoms): 310 to 994 s each on 16 vCPUs (AMD EPYC, Intel Xeon).", "PBEsol levels on a fine mesh in VASP, 3 runs (24 atoms): 166 to 322 s each on 16 vCPUs (AMD EPYC, Intel Xeon).", "LDA relaxation in VASP, 3 runs (12 to 24 atoms): 314 to 482 s each on 16 vCPUs (AMD EPYC, Intel Xeon).", "LDA forces on displaced atoms in VASP, 5 runs (24 atoms): 293 to 823 s each on 16 vCPUs (AMD EPYC).", "LDA permittivity and Born charges by perturbation theory in VASP (24 atoms): 1,121 s on 16 vCPUs (AMD EPYC).", "LDA relaxation under constant forces in VASP, 2 runs (24 atoms): 722 to 997 s each on 16 vCPUs (AMD EPYC).", "LDA levels on a fine mesh in VASP (24 atoms): 384 s on 16 vCPUs (AMD EPYC).", "HSE06 single point in VASP, 2 runs (24 atoms): 901 s each on 32 vCPUs (AMD EPYC).", "dielectric-dependent hybrid single point in VASP (24 atoms): 730 s on 32 vCPUs (AMD EPYC)."]}